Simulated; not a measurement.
{"formula": "Sr(BF4)F", "space_group": "C2/c", "property": "phonon spectrum", "method": {"name": "harmonic phonons by finite displacements in r²SCAN", "program": "Our DFT code for the forces and phonopy 4.13 for the interpolation, with our own scripts for the force constants and sums", "known_error": "In our tests of r²SCAN, 11 of 136 crystals with a measured structure had an imaginary mode, and in 7 crystals whose lowest mode was at 20i to 73i cm⁻¹, VASP's lay within 9 cm⁻¹ of it."}, "notes": ["The force constants are from frozen waves at 6 distinct wavevectors, on a superlattice that is at least 11 Å across.", "The LO–TO splitting is from Born charges and ε∞ found by perturbation theory in our DFT code with r²SCAN.", "The optical frequencies at Γ are without the shift of the longitudinal modes.", "The zone's boundary is listed only where a wave doubles the cell.", "The dispersion's lines are in the reciprocal axes of the conventional cell, and run from Γ up to the wave that doubles the primitive cell. A point with * is interpolated, which is least sure for the lowest branches, and can make a real mode imaginary. At ζ = 0 the longitudinal modes have their shift for that direction. A mode with * that lies below the lowest calculated one may be the interpolation's own error.", "A negative frequency is an imaginary one.", "Wavevectors q are in the reciprocal axes of the conventional cell.", "The remaining notes are on the crystal's structure and ground state.", "The gap of a halide in r²SCAN is typically 25 to 35% too narrow, by our tests."], "caution": "Some of these results are doubtful; see the notes after them.", "values": {"has_imaginary_modes": true, "most_imaginary_frequency_cm-1": -20, "most_imaginary_at": "q = (1, 0, 0)", "highest_frequency_cm-1": 1160, "optical_frequencies_at_gamma_cm-1": [31, 32, 38, 43, 50, 55, 71, 80, 85, 98, 118, 119, 126, 146, 162, 165, 172, 190, 249, 342, 343, 354, 357, 374, 427, 518, 522, 525, 526, 528, 533, 787, 789, 1020, 1046, 1049, 1053, 1079, 1102], "highest_longitudinal_frequency_at_gamma_cm-1": 1160, "frequencies_at_zone_boundary_cm-1": {"q = (1, 0, 0)": [-20, 21, 25, 35, 45, 45, 47, 47, 52, 76, 83, 103, 108, 115, 118, 126, 145, 162, 172, 172, 193, 255, 341, 346, 356, 359, 374, 427, 518, 521, 524, 528, 529, 534, 787, 788, 1026, 1040, 1072, 1080, 1097, 1107], "q = (1/2, 1/2, 1/2)": [-8, 18, 24, 33, 42, 48, 51, 52, 57, 70, 74, 96, 99, 107, 123, 135, 145, 164, 177, 190, 196, 254, 342, 343, 355, 356, 374, 429, 520, 520, 526, 527, 531, 532, 788, 788, 1035, 1040, 1057, 1064, 1080, 1150], "q = (1, 0, 1/2)": [8, 8, 36, 36, 47, 47, 58, 58, 77, 77, 97, 97, 107, 107, 115, 115, 157, 157, 183, 183, 209, 209, 343, 343, 356, 356, 409, 409, 520, 520, 527, 527, 531, 531, 788, 788, 1037, 1037, 1066, 1066, 1108, 1108], "q = (0, 0, 1/2)": [12, 12, 31, 31, 42, 42, 59, 59, 72, 72, 91, 91, 102, 102, 117, 117, 157, 157, 188, 188, 207, 207, 343, 343, 355, 355, 426, 426, 520, 520, 526, 526, 531, 531, 788, 788, 1045, 1045, 1057, 1057, 1110, 1110], "q = (1/2, 1/2, 0)": [21, 23, 41, 42, 45, 48, 58, 60, 72, 76, 85, 90, 105, 108, 113, 116, 161, 161, 185, 186, 207, 211, 342, 344, 355, 356, 411, 416, 518, 522, 526, 526, 532, 533, 788, 788, 1029, 1039, 1056, 1068, 1104, 1126]}, "dispersion_cm-1": {"(ζ, 0, 0)": {"ζ = 0": [0, 0, 0, 31, 34, 38, 45, 50, 55, 73, 85, 89, 98, 118, 119, 126, 154, 162, 165, 172, 202, 249, 342, 343, 354, 357, 425, 427, 518, 522, 525, 526, 528, 533, 787, 789, 1044, 1046, 1049, 1053, 1102, 1126], "ζ = 1/2*": [30, 31, 34, 41, 45, 51, 53, 57, 75, 76, 87, 97, 97, 103, 113, 116, 157, 160, 183, 189, 204, 211, 342, 344, 355, 356, 407, 431, 519, 522, 525, 527, 530, 532, 787, 789, 1037, 1039, 1060, 1066, 1102, 1117], "ζ = 1": [-20, 21, 25, 35, 45, 45, 47, 47, 52, 76, 83, 103, 108, 115, 118, 126, 145, 162, 172, 172, 193, 255, 341, 346, 356, 359, 374, 427, 518, 521, 524, 528, 529, 534, 787, 788, 1026, 1040, 1072, 1080, 1097, 1107]}, "(0, ζ, 0)": {"ζ = 0": [0, 0, 0, 31, 32, 39, 43, 50, 55, 71, 80, 85, 106, 118, 119, 127, 146, 165, 172, 190, 207, 260, 343, 343, 354, 359, 374, 427, 518, 522, 525, 526, 528, 533, 788, 789, 1020, 1046, 1049, 1079, 1102, 1128], "ζ = 1/2*": [-30, 16, 30, 33, 40, 44, 49, 50, 51, 72, 88, 103, 104, 107, 120, 126, 144, 166, 172, 190, 192, 255, 341, 344, 355, 358, 375, 426, 517, 521, 525, 527, 529, 533, 787, 789, 1025, 1047, 1055, 1090, 1098, 1111], "ζ = 1": [-20, 21, 25, 35, 45, 45, 47, 47, 52, 76, 83, 103, 108, 115, 118, 126, 145, 162, 172, 172, 193, 255, 341, 346, 356, 359, 374, 427, 518, 521, 524, 528, 529, 534, 787, 788, 1026, 1040, 1072, 1080, 1097, 1107]}, "(0, 0, ζ)": {"ζ = 0": [0, 0, 0, 31, 32, 38, 43, 50, 55, 73, 85, 94, 98, 118, 119, 126, 153, 162, 165, 172, 201, 249, 342, 343, 354, 357, 422, 427, 518, 522, 525, 526, 529, 533, 787, 789, 1046, 1049, 1053, 1055, 1102, 1118], "ζ = 1/4*": [-9, 23, 30, 32, 37, 41, 45, 55, 58, 77, 83, 96, 100, 113, 118, 118, 154, 160, 175, 180, 198, 237, 342, 343, 355, 356, 424, 427, 519, 521, 525, 526, 529, 533, 787, 788, 1045, 1047, 1055, 1056, 1105, 1116], "ζ = 1/2": [12, 12, 31, 31, 42, 42, 59, 59, 72, 72, 91, 91, 102, 102, 117, 117, 157, 157, 188, 188, 207, 207, 343, 343, 355, 355, 426, 426, 520, 520, 526, 526, 531, 531, 788, 788, 1045, 1045, 1057, 1057, 1110, 1110]}}, "density_of_states": {"bin_width_cm-1": 100, "percent_of_modes": [29, 20, 3, 11, 3, 14, 0, 5, 0, 0, 11, 3], "percent_imaginary": 0.8}, "mean_frequency_cm-1": null, "zero_point_energy_meV_per_atom": null, "vibrational_entropy_J_per_K_mol_atoms": null, "isochoric_heat_capacity_J_per_K_mol_atoms": null}, "structure": {"cell": {"a": 8.588, "b": 7.934, "c": 8.4, "beta": 117.6}, "sites": [["Sr", "4c", 0.25, 0.25, 0], ["B", "4e", 0, 0.1382, 0.25], ["F", "4e", 0, 0.6653, 0.25], ["F", "8f", 0.0869, 0.2388, 0.1799], ["F", "8f", 0.1227, 0.0357, 0.3872]], "relaxed_in": "r²SCAN", "starting_structure": "a calculated one from the Alexandria database"}, "ground_state": {"method": "r²SCAN", "program": "our DFT code", "energy_above_hull_meV_per_atom": 99, "magnetic_order": "none"}, "notes_on_the_results": {"notes": ["There are imaginary modes at 2 of the 6 wavevectors that were calculated. The lowest calculated mode is 20i cm⁻¹ at the zone-boundary point q = (1, 0, 0). It has 49% of its kinetic energy on F and 48% on Sr. F moves furthest. So the crystal would probably distort at 0 K, unless zero-point motion prevents it. Heat can make such a structure stable, which harmonic phonons can't show.", "The sums over the modes don't count as values, since they need every mode to be real. With every imaginary mode, which is 0.8% of all, taken as a real one of the same size, the sums over the zone give a mean frequency of 370 cm⁻¹, a zero-point energy of 68.9 meV per atom, and at 298 K an entropy of 29.2 and a heat capacity of 18.6 J/(K·mol of atoms). The lowest gap in the spectrum runs from 260 to 341 cm⁻¹."]}, "run_times": {"this_property": ["Our DFT code, r²SCAN single point, 27 runs (14 atoms, 4×4×4 k-mesh): 24 to 40 s each on 4 vCPUs (Intel Xeon), summing to 16 min.", "Our DFT code, r²SCAN single point, 80 runs (28 atoms, 32 k-points): 8 to 54 s each on 16 vCPUs, summing to 22 min.", "Our DFT code, r²SCAN DFPT permittivity and Born charges with their ground state (14 atoms, 36 k-points, further k-points of its own for the field's response): 9 s on 16 vCPUs (Intel Xeon).", "phonopy, phonon spectrum and thermal properties from given force constants (14 atoms): 11 s on 4 vCPUs (Intel Xeon).", "phonopy, phonon density of states from given force constants (14 atoms): 3 s on 4 vCPUs (AMD EPYC).", "phonopy, phonon dispersion from given force constants (14 atoms): 2 s on 4 vCPUs (Intel Xeon).", "Together these used 7.1 vCPU-hours."]}}